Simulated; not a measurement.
{"formula": "Y2RhIr3P4", "space_group": "P-4m2", "property": "plasma frequency and Fermi velocity", "method": {"name": "r²SCAN", "program": "The DFT code and BoltzTraP2 26.3.1", "known_error": "In our tests on 28 metals, its plasma frequencies missed the measured ones by 13% in the median and were mostly too high, most of all in the magnets Fe and FeSn, at 1.7 and 2.6 times the measured."}, "notes": ["BoltzTraP2 interpolated the bands from 312 irreducible k-points. The sums over the Fermi surface are at 300 K, without spin–orbit coupling. The plasma frequency is Drude's, unscreened. All electrons are taken to have one mean free path λ, which isn't calculated. Correlations that make electrons heavier are left out."], "values": {"plasma_frequency_eV": 3.53, "rms_fermi_velocity_1e5_m_per_s": 4.21, "resistivity_times_mean_free_path_1e-16_ohm_m2": 18.9, "lowest_plasma_frequency_eV": 2.91, "highest_plasma_frequency_eV": 3.81, "resistivity_times_mean_free_path_along_best_axis_1e-16_ohm_m2": 16.7, "resistivity_times_mean_free_path_along_worst_axis_1e-16_ohm_m2": 25.7}, "structure": {"cell": {"a": 4.119, "c": 9.465}, "sites": [["Y", "2g", 0, 0.5, 0.2579], ["Rh", "1a", 0, 0, 0], ["Ir", "1b", 0.5, 0.5, 0], ["Ir", "2g", 0, 0.5, 0.614], ["P", "1c", 0.5, 0.5, 0.5], ["P", "1d", 0, 0, 0.5], ["P", "2g", 0, 0.5, 0.8602]], "relaxed_in": "r²SCAN", "starting_structure": "a calculated one from the Alexandria database"}, "ground_state": {"method": "r²SCAN", "program": "dft", "energy_above_hull_meV_per_atom": 44, "magnetic_order": "none"}, "notes_on_the_results": {"notes": ["The plasma frequency is 3.81 eV in the ab plane and 2.91 along c, with a root mean square of 3.53. On their own k-mesh, these sums have 0.43 states per eV and atom at the Fermi level.", "The resistivity times λ is 16.7 × 10⁻¹⁶ Ω m² in the ab plane and 25.7 along c, with a harmonic mean of 18.9."]}, "run_times": {"this_property": ["r²SCAN single point with band energies (10 atoms, 294 k-points, bands at 56 k-points): 22 s on 4 vCPUs (AMD EPYC).", "r²SCAN single point with band energies, 4 runs (10 atoms, 294 k-points): from 12 s (bands at 126 k-points) to 24 s (bands at 320 k-points) on 16 vCPUs (AMD EPYC), summing to 71 s.", "BoltzTraP2, band interpolation and Boltzmann transport, 3 runs (10 atoms, 5 bands): from 3 s (56 irreducible k-points) to 4 s (312 irreducible k-points) on 4 vCPUs (AMD EPYC), summing to 11 s.", "Together these used 21 vCPU-minutes."]}}